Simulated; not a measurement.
{"title": "Selective deposition: a molecule's loss from a full layer of BuNH₂ [butylamine] on bare Mo(110), by heat", "notation": "A star marks what is bound to the surface. Where an atom or a bond is called the face's, it may be the layer's.", "scope": "Only a few sorts of loss were searched, and “the by-product” is whatever leaves the layer. The molecule's going back as it came isn't among them. What a scission leaves on the metal wasn't followed further. No other isomer of what leaves was searched.", "series": [{"series": "Selective deposition: a molecule's loss from a layer of BuNH₂ [butylamine] on each surface, by heat", "what_changes": "the surface"}, {"series": "Selective deposition: a molecule's loss from a layer of each inhibitor on bare Mo(110), by heat", "what_changes": "the inhibitor"}], "method": {"slab": "The slab was cut from the bulk crystal, with 4 atomic layers. The lowest 2 are held at the bulk's places. Its pattern was then repeated in a wider cell. It carries a layer of C₄H₁₀N from BuNH₂, held by N–Mo bonds (BuNH₂ → C₄H₁₀N* + ½ H₂), with 9 in the cell, or 5.9 per nm². Learned potentials proposed that packing, and it's full by our own criterion. For each sort of loss up to three molecules were tried, from the half that the potential finds better held (or the nearest pairs, for a disulfide), and the easiest is given. A weaker one may go sooner, and the last ones later. For this record DFT relaxed all but the 44 held atoms of the slab's 223 (Mo₈₈C₃₆H₉₀N₉), in a periodic cell of 12.96 by 13.34 Å at 117° (1.54 nm²) that is 30 Å high.", "dft": "Plane-wave PAW DFT, with a cutoff of 510 eV (around which the plane waves fade out), a 2×2 mesh of k-points shifted from Γ by 0.5 and 0.5 of a step, Gaussian smearing of 0.2 eV and a dipole correction. Each gas is one molecule in a box, at the same cutoff. Structures were converged on r²SCAN+rVV10's own forces, to 0.03 eV/Å unless a doubt says otherwise, by our optimiser, in which a learned potential only chooses the next point. Each energy is then a single point with a search for lower electronic states, magnetic ones included. The values in optB88-vdW, rev-vdW-DF2 and RPBE are such single points on r²SCAN+rVV10's structures, and not those methods' own minima or saddles. RPBE has no dispersion term, so can put a state that dispersion binds, as it does a large adsorbed molecule, far too high.", "search_for_reactions": "The sorts of reaction were chosen by rule, from the molecule's groups and the face's sites. Each was searched with the potential PET-MAD (PET-MAD-S 1.6, learned from r²SCAN without spin), with D3(BJ) added, from many conformers at a few sites of each kind, by climbing from half-made bonds and by driving them. DFT followed the likeliest paths of the likeliest sorts, going by their tops and by how firmly their products are held. A product is its own path's unless its outcome says otherwise, and a lower one may lie at another site. A saddle has a negative curvature in DFT, and was followed down on both sides. No barrier was searched for between the layer and a path's own start. A lower path, or another reaction altogether, may exist.", "warnings": "The optimiser's points go through the program's interface for dynamics, which can warn of a trajectory's energy whenever the search jumps to an unrelated structure. A real change of electronic state at a given structure shows against its single point, and is then listed as a doubt.", "states": "All of these are r²SCAN+rVV10's, unless a key names another method. An atom's number is its place in the cell, and a bonded neighbour is any atom within about 1.3 times the sum of the covalent radii, which at a saddle can be a mere contact. Energies count from the surface before the step, with any arriving gas far away. An imaginary wavenumber is from DFT's curvature along a direction that the optimiser's model gave, so its size is a lower limit. The dipole is the whole cell's, and is positive where its positive end is on top. Lists of vibrations hold the other atoms still, and so can give a smaller imaginary one. Positions are those of the molecule and the atoms that hold it, with the vacuum along +z."}, "known_errors": ["This method's transition states missed our check against measurements: r²SCAN+rVV10 put 18 of 19, mostly of small molecules on silicon and metals, lower against the gas than experiments do, and was off by 0.38 eV on average (76% of their mean size, or 3.7 decades in a rate at 250 °C), and rev-vdW-DF2 by 0.30 eV (59%). A second check judged r²SCAN+rVV10's mean errors by pass marks that we fixed beforehand. Its measurements are mostly of small molecules, and its desorptions mostly of weakly bound ones, near 200 K. The 55 free-energy barriers to desorption from metals were 22% off, mostly too high, which passes, but is no better than guessing one value for all (rev-vdW-DF2 was 30% off, mostly too low, and misses). Without Au and Ag r²SCAN+rVV10's error is 32%, which would miss. The 31 on bare oxides and graphite were 18% off, which passes (rev-vdW-DF2 was 29% off, and misses). The 20 prefactors of desorption were 1.5 decades off, mostly too high, which only just passes, but is no better than guessing one value for all. The 16 free-energy barriers to a first reaction on metals were 26% off, mostly too low, which misses (rev-vdW-DF2 was 26% off, mostly too low, and misses). The 14 free-energy barriers to a layer's decomposition on metals were 51% off, mostly too high, which misses, and is no better than guessing one value for all (rev-vdW-DF2 was 50% off, and misses). The worst was four times too high, in a perfect layer that left its fragments no free site, and 3 more layers gave no value. The 10 chances that a precursor reacts at a collision were 4.2 decades off, too high in 8, which misses, and is no better than guessing one value for all (rev-vdW-DF2 was 4.0 decades off, too high in 8, and misses). About half of those references are our estimates from the dose that saturates a face, whereas the calculation is for its best site. The 12 chances that H₂ or CH₄ reacts at a collision with a metal were 1.6 decades off, too high in 12, which passes (rev-vdW-DF2 was 1.0 decades off, too high in 10, and passes). The 43 full layers' densities were 27% off, which misses. On metals the outcome was right for 42 of 43 molecules that react on heating, and 18 of 27 that leave whole, which misses. Another 5 of its slowest cases hadn't ended. No rate was checked for a precursor of Mo, Ru or Hf, on a native oxide, or for any precursor on a layer.", "Outside the rates, energies are electronic ones, extrapolated to no smearing, with no zero-point, thermal or entropy terms and no spin–orbit coupling. They hold for this slab and coverage, and the slab's size wasn't varied for this case.", "The layer is one small, perfect patch, and its neighbours' rearranging adds noise to every energy. A molecule beside a gap, a step or an earlier loss may go much sooner. One that has made further bonds to the face or to its neighbours, which this layer leaves out, may go much later.", "These are calculated steps on ideal slabs, and no forecast of whether or where a film grows, even where the methods agree. A rule that we built on such steps called 22 of 50 published cases of selective deposition rightly (44%), where always saying “no selectivity” gets 25."], "doubts": ["Some of these results are doubtful; see the notes after them."], "reactions": [{"sort": "N–C scission", "equation": "C₄H₁₀N* → C₄H₉* + HN*", "reacting_bonds": {"where_the_path's_search_began": "with the C brought to a Mo atom bonded to ten Mo, for the first molecule that was tried", "bonds_to_break": ["N93–C92"], "pairs_that_the_search_drew_together": ["C92–Mo78"]}, "outcome": "One saddle was found on the path. DFT relaxed another start to a lower form of the product than the path's end, and that gives the reaction energy. This path wasn't joined to it.", "values": [{"quantity": "energy of the highest saddle, from the surface before it", "eV": {"r²SCAN+rVV10": 1.37, "optB88-vdW": 1.34, "rev-vdW-DF2": 1.31, "RPBE": 1.36}, "agreement": "The slab's 3 methods with dispersion agree on the sign, and span 0.06 eV, or 4% of r²SCAN+rVV10's value. RPBE, without dispersion, has the same sign as r²SCAN+rVV10."}, {"quantity": "reaction energy with all the products on the surface, from the surface before it", "eV": {"r²SCAN+rVV10": -0.58, "optB88-vdW": -0.3, "rev-vdW-DF2": -0.39, "RPBE": 0.07}, "agreement": "The slab's 3 methods with dispersion agree on the sign, and span 0.28 eV, or 48% of r²SCAN+rVV10's value. RPBE, without dispersion, has the opposite sign to r²SCAN+rVV10."}], "states": [{"state": "the path's start", "is": "a minimum", "energy_eV": 0.0, "lengths_Å": {"N93–C92": 1.47, "C92–Mo78": 3.2}}, {"state": "the saddle", "is": "a saddle", "energy_eV": 1.37, "lengths_Å": {"N93–C92": 2.05, "C92–Mo78": 2.67}, "imaginary_wavenumber_per_cm": 560, "bonded_neighbours_Å": {"Mo78": "N93 2.35, 10 Mo at 2.65 to 3.19, C92 2.67", "C92": "H101 1.09, H102 1.10, C91 1.50, Mo78 2.67", "N93": "H103 1.01, Mo79 2.09, Mo74 2.10, Mo78 2.35"}, "bader_charges_e": {"Mo78": 0.2, "C92": -0.1, "N93": -1.2}, "work_function_eV": 2.64, "dipole_e_Å": 1.87}, {"state": "the path's end", "is": "a minimum", "energy_eV": -0.26, "lengths_Å": {"N93–C92": 2.72, "C92–Mo78": 2.5}, "bonded_neighbours_Å": {"Mo78": "H101 2.08, N93 2.11, C92 2.50, 10 Mo at 2.70 to 3.20", "C92": "H102 1.10, H101 1.13, C91 1.54, Mo73 2.34, Mo78 2.50", "N93": "H103 1.01, Mo79 1.99, Mo74 2.08, Mo78 2.11"}, "bader_charges_e": {"Mo78": 0.4, "C92": -0.35, "N93": -1.33}, "work_function_eV": 2.71, "dipole_e_Å": 1.81, "other_bonds_since_the_reactants": "Mo73–C92, Mo78–N93 and Mo78–H101 formed"}, {"state": "the products together on the surface", "bonded_neighbours_Å": {"Mo78": "10 Mo at 2.58 to 3.13", "C92": "H102 1.10, H101 1.15, C91 1.53, Mo84 2.31, Mo75 2.38", "N93": "H103 1.02, Mo76 2.07, Mo77 2.09, Mo72 2.10"}, "bader_charges_e": {"Mo78": -0.02, "C92": -0.39, "N93": -1.36}, "work_function_eV": 2.68, "dipole_e_Å": 1.84}], "vibrations_at_its_top": {"method": "r²SCAN+rVV10, harmonic, with imaginary wavenumbers written as negative", "moving_atoms": "CH3MoN", "zero_point_energy_less_the_reactants_eV": -0.13, "wavenumbers_per_cm": [3480, 3123, 2957, 1435, 1055, 1041, 908, 748, 655, 616, 512, 407, 308, 262, 172, 160, 140, -554]}, "positions_Å": {"the saddle": "Mo74 0.77 5.46 12.62; Mo78 -1.47 7.48 12.67; Mo79 -1.96 4.82 12.73; C91 -0.02 6.98 16.41; C92 -0.91 7.43 15.28; N93 -0.69 5.78 14.09; H101 -1.97 7.40 15.53; H102 -0.60 8.40 14.87; H103 -0.68 5.31 14.99", "the products together on the surface": "Mo72 1.53 10.85 12.62; Mo75 -0.37 15.51 12.58; Mo76 -0.78 12.92 12.61; Mo77 -1.19 10.21 12.71; Mo78 -1.54 7.53 12.51; Mo84 -4.55 4.21 12.79; C91 1.43 14.26 15.43; C92 0.96 15.43 14.55; N93 -0.02 11.48 13.89; H101 -0.17 15.24 14.51; H102 0.98 16.32 15.19; H103 0.06 11.57 14.90"}}, {"sort": "loss of a β hydrogen", "equation": "C₄H₁₀N* → C₄H₉N + H*", "reacting_bonds": {"where_the_path's_search_began": "with that hydrogen brought to a Mo atom bonded to ten Mo and one N, for the first molecule that was tried", "bonds_to_break": ["C92–H102"], "pairs_that_the_search_drew_together": ["H102–Mo74"], "bonds_free_to_break_or_stay": ["N93–Mo74", "N93–Mo79"]}, "outcome": "One saddle was found on the path. Another proposed path has a saddle 0.13 eV lower in r²SCAN+rVV10, but was passed over, as its product was poorer or its other stages higher or not found.", "values": [{"quantity": "energy of the highest saddle, from the surface before it", "eV": {"r²SCAN+rVV10": 0.96, "optB88-vdW": 1.03, "rev-vdW-DF2": 0.92, "RPBE": 1.12}, "agreement": "The slab's 3 methods with dispersion agree on the sign, and span 0.11 eV, or 11% of r²SCAN+rVV10's value. RPBE, without dispersion, has the same sign as r²SCAN+rVV10."}, {"quantity": "reaction energy with all the products on the surface, from the surface before it", "eV": {"r²SCAN+rVV10": -0.3, "optB88-vdW": -0.06, "rev-vdW-DF2": -0.2, "RPBE": 0.1}, "agreement": "The slab's 3 methods with dispersion agree on the sign, and span 0.24 eV, or 80% of r²SCAN+rVV10's value. RPBE, without dispersion, has the opposite sign to r²SCAN+rVV10."}, {"quantity": "reaction energy with the by-product in the gas, from the surface before it", "eV": {"r²SCAN+rVV10": 1.94, "optB88-vdW": 1.99, "rev-vdW-DF2": 1.77, "RPBE": -0.3}, "agreement": "The slab's 3 methods with dispersion agree on the sign, and span 0.22 eV, or 11% of r²SCAN+rVV10's value. RPBE, without dispersion, has the opposite sign to r²SCAN+rVV10."}, {"quantity": "desorption energy of the by-product, which includes the surface's relaxation afterwards, with no barrier searched for", "eV": {"r²SCAN+rVV10": 2.24, "optB88-vdW": 2.05, "rev-vdW-DF2": 1.96, "RPBE": -0.4}, "agreement": "The slab's 3 methods with dispersion agree on the sign, and span 0.28 eV, or 13% of r²SCAN+rVV10's value. RPBE, without dispersion, has the opposite sign to r²SCAN+rVV10."}], "states": [{"state": "the saddle", "is": "a saddle", "energy_eV": 0.96, "lengths_Å": {"C92–H102": 1.73, "H102–Mo74": 3.28, "N93–Mo74": 2.18, "N93–Mo79": 2.14}, "imaginary_wavenumber_per_cm": 981, "bonded_neighbours_Å": {"Mo74": "N93 2.18, 10 Mo at 2.62 to 3.15", "Mo79": "N93 2.14, N168 2.25, 10 Mo at 2.69 to 3.21", "C92": "H101 1.10, N93 1.43, C91 1.52, Mo78 2.52", "N93": "H103 1.02, C92 1.43, Mo79 2.14, Mo74 2.18", "H102": "Mo78 1.90, Mo73 2.05"}, "bader_charges_e": {"Mo74": 0.23, "Mo79": 0.53, "C92": 0.22, "N93": -1.25, "H102": -0.28}, "work_function_eV": 2.67, "dipole_e_Å": 1.85, "other_bonds_since_the_reactants": "Mo73–H102, Mo78–C92 and Mo78–H102 formed"}, {"state": "the path's end", "is": "a minimum", "energy_eV": -0.3, "lengths_Å": {"C92–H102": 3.18, "H102–Mo74": 4.37, "N93–Mo74": 2.09, "N93–Mo79": 2.12}, "bonded_neighbours_Å": {"Mo74": "N93 2.09, C92 2.45, 10 Mo at 2.60 to 3.18", "Mo79": "N93 2.12, N168 2.23, 10 Mo at 2.67 to 3.23", "C92": "H101 1.15, N93 1.44, C91 1.54, Mo74 2.45, Mo78 2.54, Mo73 2.60", "N93": "H103 1.01, C92 1.44, Mo74 2.09, Mo79 2.12", "H102": "Mo77 1.94, Mo72 1.96, Mo73 2.05"}, "bader_charges_e": {"Mo74": 0.29, "Mo79": 0.55, "C92": 0.0, "N93": -1.23, "H102": -0.49}, "work_function_eV": 2.68, "dipole_e_Å": 1.84, "other_bonds_since_the_reactants": "Mo72–H102, Mo73–C92, Mo73–H102, Mo74–C92, Mo77–H102, Mo78–C92 and Mo78–H101 formed"}, {"state": "the surface after the step", "is": "a minimum", "lengths_Å": {"H102–Mo74": 4.42}, "bonded_neighbours_Å": {"Mo74": "10 Mo at 2.62 to 3.13", "Mo79": "N168 2.18, 10 Mo at 2.63 to 3.19", "H102": "Mo77 1.92, Mo72 1.96, Mo73 2.03"}, "bader_charges_e": {"Mo74": -0.09, "Mo79": 0.25, "H102": -0.49}, "work_function_eV": 2.84, "dipole_e_Å": 1.7, "other_bonds_since_the_reactants": "Mo72–H102, Mo73–H102 and Mo77–H102 formed"}]}, {"sort": "loss of an alkene", "equation": "C₄H₁₀N* → C₄H₈ + NH₂*", "reacting_bonds": {"where_the_path's_search_began": "with a hydrogen going to an NH bonded to one C and two Mo, for the third molecule that was tried", "bonds_to_form": ["H159–N153"], "bonds_to_break": ["N153–C152", "C151–H159"]}, "outcome": "Two saddles were found on the path.", "doubts": ["Some of these results are doubtful; see the notes after them."], "values": [{"quantity": "energy of the highest saddle, from the surface before it", "eV": {"r²SCAN+rVV10": 1.61, "optB88-vdW": 1.57, "rev-vdW-DF2": 1.55, "RPBE": 1.62}, "agreement": "The slab's 3 methods with dispersion agree on the sign, and span 0.06 eV, or 4% of r²SCAN+rVV10's value. RPBE, without dispersion, has the same sign as r²SCAN+rVV10."}, {"quantity": "reaction energy with all the products on the surface, from the surface before it", "eV": {"r²SCAN+rVV10": 0.66, "optB88-vdW": 1.04, "rev-vdW-DF2": 0.83, "RPBE": 1.46}, "agreement": "The slab's 3 methods with dispersion agree on the sign, and span 0.38 eV, or 58% of r²SCAN+rVV10's value. RPBE, without dispersion, has the same sign as r²SCAN+rVV10."}, {"quantity": "reaction energy with the by-product in the gas, from the surface before it", "eV": {"r²SCAN+rVV10": 1.52, "optB88-vdW": 1.62, "rev-vdW-DF2": 1.44, "RPBE": 0.15}, "agreement": "The slab's 3 methods with dispersion agree on the sign, and span 0.18 eV, or 12% of r²SCAN+rVV10's value. RPBE, without dispersion, has the same sign as r²SCAN+rVV10."}, {"quantity": "desorption energy of the by-product, which includes the surface's relaxation afterwards, with no barrier searched for", "eV": {"r²SCAN+rVV10": 0.87, "optB88-vdW": 0.58, "rev-vdW-DF2": 0.61, "RPBE": -1.31}, "agreement": "The slab's 3 methods with dispersion agree on the sign, and span 0.29 eV, or 33% of r²SCAN+rVV10's value. RPBE, without dispersion, has the opposite sign to r²SCAN+rVV10."}], "notes": ["Where two minima follow each other on the path, the saddle between them wasn't located. They can differ in conformation or in bonding."], "states": [{"state": "saddle 1", "is": "a saddle", "energy_eV": 1.61, "lengths_Å": {"H159–N153": 2.79, "N153–C152": 2.07, "C151–H159": 1.1}, "angles_deg": {"C152–N153–H159": 50, "C151–H159–N153": 84}, "imaginary_wavenumber_per_cm": 594, "bonded_neighbours_Å": {"C151": "H160 1.09, H159 1.10, C152 1.49, C150 1.54", "C152": "H161 1.09, H162 1.09, C151 1.49", "N153": "H163 1.02, Mo76 2.09, Mo72 2.20, Mo71 2.21", "H159": "C151 1.10"}, "bader_charges_e": {"C151": 0.06, "C152": -0.06, "N153": -1.24, "H159": -0.03}, "work_function_eV": 2.66, "dipole_e_Å": 1.85, "other_bonds_since_the_reactants": "Mo72–N153 formed"}, {"state": "the path's end", "is": "a minimum", "energy_eV": 0.66, "lengths_Å": {"H159–N153": 1.05, "N153–C152": 3.87, "C151–H159": 2.29}, "bonded_neighbours_Å": {"C151": "H160 1.09, C152 1.48, C150 1.52, Mo71 2.28", "C152": "H162 1.11, H161 1.14, C151 1.48, Mo75 2.29, Mo71 2.29, Mo84 2.34", "N153": "H163 1.01, H159 1.05, Mo77 2.15, Mo76 2.20, Mo72 2.42", "H159": "N153 1.05"}, "bader_charges_e": {"C151": -0.25, "C152": -0.51, "N153": -1.33, "H159": 0.35}, "work_function_eV": 2.68, "dipole_e_Å": 1.83, "other_bonds_since_the_reactants": "Mo71–C151, Mo71–C152, Mo72–N153, Mo75–C152, Mo75–H161, Mo77–N153, Mo84–C152 and Mo84–H162 formed, and Mo71–N153 parted"}, {"state": "the surface after the step", "is": "a minimum", "lengths_Å": {"H159–N153": 1.02}, "bonded_neighbours_Å": {"N153": "H163 1.01, H159 1.02, Mo76 2.14, Mo77 2.21", "H159": "N153 1.02"}, "bader_charges_e": {"N153": -1.26, "H159": 0.34}, "work_function_eV": 2.68, "dipole_e_Å": 1.84, "other_bonds_since_the_reactants": "Mo77–N153 formed, and Mo71–N153 parted"}], "notes_on_the_results": {"doubts": ["Another proposed path, which might be lower, came to nothing in DFT. A fragment took another site first."]}}], "rates": {"about": "Rates are by transition-state theory, from each named method's energies on r²SCAN+rVV10's structures, with a value for each temperature. The spread is the range of the methods' logarithms. rev-vdW-DF2 and optB88-vdW are close kin, so their agreement shows little. Gases are ideal, with their translation, rigid rotation, symmetry number and spin. Calculated vibrations are r²SCAN+rVV10's harmonic ones, of the whole molecule and of the surface's light atoms that it engages. A small imaginary one counts as real, and any under 50 cm⁻¹ is raised to that. Estimated vibrations come from a rule of ours, which turns a gas's rigid motions into soft vibrations and is fitted to calculated ones, so their prefactors are only typical ones. On 919 calculated states, most of them outside that fit, it misses the free energy's thermal part by 12% on average (about 13-fold in a rate at 280 °C), and by far more with bulky ligands, so it's shifted to match a like calculated state where there is one. Every site is taken to cover 0.2 nm², to match the calculated one, to ignore its neighbours and to trap each molecule that strikes it while it's empty. Desorption follows from that by detailed balance. “At once” marks a constant over kT/h, about 10¹³ s⁻¹, where this theory fails and no spread is given. A reaction's rate is how fast an unreacted site is converted for good, if that were its only reaction. A product can fall back until its by-product leaves, or until a further step uses it up, which is assumed to take a second. Only the time that a site spends unreacted is counted, so a rate can exceed that step's. A layer's group that leaves as a molecule counts as lost only once it's in the gas. Tunnelling, other conformers and a weakly bound molecule's free gliding are left out, so the spread isn't the whole error. These are single steps on an ideal face, and not rates of growth.", "celsius": [150, 250, 350, 450], "reactions": [{"equation": "C₄H₁₀N* → C₄H₉* + HN*", "vibrations": "calculated and estimated", "over_its_transition_state": {"log10_prefactor_per_second_at_250_C": 13.8, "arrhenius_activation_energy_eV_at_250_C": {"r²SCAN+rVV10": 1.3, "rev-vdW-DF2": 1.24, "optB88-vdW": 1.27}, "log10_rate_constant_per_second": {"r²SCAN+rVV10": [-1.7, 1.2, 3.3, 4.7], "rev-vdW-DF2": [-1.0, 1.8, 3.8, 5.2], "optB88-vdW": [-1.3, 1.5, 3.5, 5.0], "spread": [0.7, 0.6, 0.5, 0.5]}}, "log10_reverse_rate_constant_per_second": {"r²SCAN+rVV10": [-10.3, -5.8, -2.7, -0.4], "rev-vdW-DF2": [-7.3, -3.4, -0.7, 1.3], "optB88-vdW": [-6.5, -2.7, -0.1, 1.8], "spread": [3.8, 3.1, 2.6, 2.2]}, "log10_rate_per_site_per_second_if_it_were_the_only_reaction": {"r²SCAN+rVV10": [-1.7, 1.2, 3.3, 4.6], "rev-vdW-DF2": [-1.0, 1.8, 3.7, 3.8], "optB88-vdW": [-1.3, 1.5, 3.3, 3.2], "spread": [0.7, 0.6, 0.4, 1.4]}}, {"equation": "C₄H₁₀N* → C₄H₉N + H*", "vibrations": "calculated", "over_its_transition_state": {"log10_prefactor_per_second_at_250_C": 13.3, "log10_rate_constant_per_second": {"r²SCAN+rVV10": [3.7, 5.6, 6.8, 7.7], "rev-vdW-DF2": [4.3, 6.0, 7.2, 8.0], "optB88-vdW": [2.9, 4.9, 6.2, 7.2], "spread": [1.4, 1.1, 1.0, 0.8]}}, "log10_rate_per_site_per_second_if_it_were_the_only_reaction": {"r²SCAN+rVV10": [-6.7, -1.7, 1.7, 4.1], "rev-vdW-DF2": [-3.4, 1.0, 3.9, 6.0], "optB88-vdW": [-4.4, 0.1, 3.2, 5.4], "spread": [3.3, 2.7, 2.2, 1.9]}}, {"equation": "C₄H₁₀N* → C₄H₈ + NH₂*", "note": "Its path passes through a minimum at -0.58 eV in r²SCAN+rVV10, and its rate includes the wait there, with another state's vibrations standing in for that minimum's.", "vibrations": "calculated and estimated", "over_its_transition_state": {"log10_prefactor_per_second_at_250_C": 14.0, "log10_rate_constant_per_second": {"r²SCAN+rVV10": [-4.3, -0.8, 1.6, 3.3], "rev-vdW-DF2": [-3.6, -0.2, 2.1, 3.7], "optB88-vdW": [-3.8, -0.4, 1.9, 3.6], "spread": [0.7, 0.6, 0.5, 0.4]}}, "log10_rate_per_site_per_second_if_it_were_the_only_reaction": {"r²SCAN+rVV10": [-6.6, -2.1, 0.9, 2.9], "rev-vdW-DF2": [-3.8, -0.3, 2.0, 3.7], "optB88-vdW": [-4.4, -0.6, 1.8, 3.5], "spread": [2.8, 1.8, 1.1, 0.8]}}]}, "notes_on_the_results": {"doubts": ["The layer is crowded, in that its weakest molecule gains 0.5 eV less than a lone one in r²SCAN+rVV10. Any one molecule's loss can relieve that, so a fast loss may only thin the layer.", "In C₄H₁₀N* → C₄H₉* + HN* nothing was followed to the gas. Its products were reached by no joined path, and may still lie far above their lowest places. So the molecule may decompose nearly as fast as it crosses that top.", "The products of C₄H₁₀N* → C₄H₉* + HN* were found at another of the layer's molecules than its top, and are listed with the first one's numbers."]}, "run_times": ["r²SCAN+rVV10 relaxation, with the learned potential PET-MAD choosing the steps, 3 runs (209 to 223 atoms): 319 to 581 s each on 16 vCPUs (AMD EPYC, Intel Xeon).", "r²SCAN+rVV10 single point, with a search for lower electronic states, 15 runs (209 to 223 atoms): 1,210 to 5,473 s each on 16 vCPUs (AMD EPYC, Intel Xeon).", "search for the step's paths with the learned potential PET-MAD and D3(BJ), 3 runs (223 atoms): 3,120 to 6,812 s each on 32 vCPUs (AMD EPYC).", "r²SCAN+rVV10 search for saddles and their ends in the DFT code, with the learned potential PET-MAD choosing the steps, 3 runs (223 atoms): 4,610 to 11,979 s each on 16 vCPUs (AMD EPYC, Intel Xeon).", "r²SCAN+rVV10 relaxation of a molecule in the DFT code, with the learned potential PET-MAD choosing the steps, 2 runs (12 to 14 atoms): 16 to 47 s each on 8 vCPUs (AMD EPYC, Intel Xeon).", "r²SCAN+rVV10 single point of a molecule in the DFT code, with a search for lower electronic states, 2 runs (12 to 14 atoms): 59 to 64 s each on 8 vCPUs (Intel Xeon).", "rev-vdW-DF2 single point of a molecule in the DFT code, with a search for lower electronic states, 2 runs (12 to 14 atoms): 31 to 45 s each on 8 vCPUs (Intel Xeon).", "optB88-vdW single point of a molecule in the DFT code, with a search for lower electronic states, 2 runs (12 to 14 atoms): 32 to 47 s each on 8 vCPUs (Intel Xeon).", "RPBE single point of a molecule in the DFT code, with a search for lower electronic states, 2 runs (12 to 14 atoms): 15 to 25 s each on 8 vCPUs (Intel Xeon).", "rev-vdW-DF2 single point, with a search for lower electronic states (223 atoms): 831 s on 16 vCPUs (AMD EPYC).", "optB88-vdW single point, with a search for lower electronic states (223 atoms): 657 s on 16 vCPUs (AMD EPYC).", "RPBE single point, with a search for lower electronic states (223 atoms): 673 s on 16 vCPUs (AMD EPYC).", "rev-vdW-DF2 single points on 5 structures in the DFT code, with a search for lower electronic states (223 atoms): 4,708 s on 16 vCPUs (AMD EPYC).", "optB88-vdW single points on 5 structures in the DFT code, with a search for lower electronic states (223 atoms): 5,653 s on 16 vCPUs (Intel Xeon).", "RPBE single points on 5 structures in the DFT code, with a search for lower electronic states (223 atoms): 3,000 s on 16 vCPUs (AMD EPYC).", "rev-vdW-DF2 single points on 2 structures in the DFT code, with a search for lower electronic states (223 atoms): 2,685 s on 16 vCPUs (Intel Xeon).", "optB88-vdW single points on 2 structures in the DFT code, with a search for lower electronic states (223 atoms): 2,359 s on 16 vCPUs (Intel Xeon).", "RPBE single points on 2 structures in the DFT code, with a search for lower electronic states (223 atoms): 1,198 s on 16 vCPUs (AMD EPYC).", "rev-vdW-DF2 single points on 3 structures in the DFT code, with a search for lower electronic states (223 atoms): 2,454 s on 16 vCPUs (Intel Xeon).", "optB88-vdW single points on 3 structures in the DFT code, with a search for lower electronic states (223 atoms): 2,053 s on 16 vCPUs (AMD EPYC).", "RPBE single points on 3 structures in the DFT code, with a search for lower electronic states (223 atoms): 1,836 s on 16 vCPUs (AMD EPYC).", "r²SCAN+rVV10 force constants by finite differences in the DFT code, 13 runs (209 to 223 atoms): 955 to 11,834 s each on 16 vCPUs (AMD EPYC, Intel Xeon).", "r²SCAN+rVV10 force constants by finite differences in the DFT code (14 atoms): 752 s on 8 vCPUs (Intel Xeon)."]}